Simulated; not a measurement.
{"formula": "TlZnScF6", "space_group": "Imma", "property": "orbital make-up of the electronic states", "method": {"name": "r²SCAN, with Löwdin's projections of the states", "program": "our DFT code", "known_error": "In our tests on 61 crystals, our DFT code and VASP agreed within 0.05 eV on a centre and 1 point on a share nine times in ten, but another choice of orbitals often changes a share by 10 to 60% of itself, and typically moves a centre by 0.1 eV, or by 0.3 for an early metal's d and 0.7 for a metal's p."}, "notes": ["Our DFT code projects the states on free atoms' orbitals, made orthogonal by Löwdin's method, and our own script averages over energy, so counts and shares are approximate.", "A shell's centre is the mean energy of the middle 80% of its filled states, over all its element's atoms, and its marks are the means around their 10% and 90% points. Its count includes its share of the bonds, so a formally empty shell has one too.", "What a shell has below the lowest energy that is counted, as in the 2s bands of N, O and F, is left out, so its count can be short.", "In our tests against measurement (in arXiv:1505.05245 and arXiv:2007.11150), r²SCAN put the d states of Zn and Cd 1.6 to 3.2 eV too high.", "Energies are from the valence-band top, and states are counted down to −12 eV, or −17 for Tl 6s and Zn 3d. A shell may have gaps between its marks, so its centre is a mean and needn't be a level. Weight in a distant band can pull a mark far out, and the centre too.", "The shares of the highest filled and the lowest empty state are means over any states that are degenerate with them. Those within 0.3 eV can differ, since a flatter band nearby can outweigh that state.", "The rest of the states lies in shells that aren't named, such as most elements' outer s, or in no orbital, as between the atoms. Most metals' empty p shells aren't projected on, so their neighbours' counts and shares take in part of that weight.", "The d shell of Sc is wide enough to take in part of the neighbours' states, so its weight in the filled states can be too high.", "These states are calculated without spin–orbit coupling, which would split Tl 6p.", "The remaining notes are on the crystal's structure and ground state.", "The gap of a halide in r²SCAN is typically 25 to 35% too narrow, by our tests.", "With spin–orbit coupling a gap in r²SCAN is usually too narrow, so it needn't be nearer the real one than the gap without."], "structure": {"cell": {"a": 7.338, "b": 7.644, "c": 10.749}, "sites": [["Tl", "4e", 0, 0.25, 0.5505], ["Zn", "4c", 0.25, 0.25, 0.25], ["Sc", "4a", 0, 0, 0], ["F", "4e", 0, 0.25, 0.3154], ["F", "4e", 0, 0.25, 0.9345], ["F", "16j", 0.2008, 0.0636, 0.1181]], "relaxed_in": "r²SCAN", "starting_structure": "a calculated one from the Alexandria database"}, "values": {"filled_shells": {"Tl 6s": {"electrons_per_atom": 1.9, "centre_eV": -2.35, "lower_mark_eV": -4.4, "upper_mark_eV": -1.0}, "Tl 6p": {"electrons_per_atom": 0.3, "centre_eV": -2.68, "lower_mark_eV": -4.4, "upper_mark_eV": -1.0}, "Zn 3d": {"electrons_per_atom": 10.0, "centre_eV": -2.77, "lower_mark_eV": -4.5, "upper_mark_eV": -0.7}, "Sc 3d": {"electrons_per_atom": 1.0, "centre_eV": -3.49, "lower_mark_eV": -4.5, "upper_mark_eV": -1.9}, "F 2p": {"electrons_per_atom": 5.7, "centre_eV": -2.76, "lower_mark_eV": -4.4, "upper_mark_eV": -1.3}}, "shares_within_0.3_eV_of_the_valence_band_top_percent": {"F 2p": 52, "Zn 3d": 44, "Sc 3d": 1, "the rest": 2}, "shares_within_0.3_eV_of_the_conduction_band_bottom_percent": {"Tl 6p": 87, "F 2p": 6, "Sc 3d": 1, "the rest": 5}, "shares_of_the_highest_filled_state_percent": {"F 2p": 53, "Zn 3d": 44, "Tl 6p": 1, "the rest": 2}, "shares_of_the_lowest_empty_state_percent": {"Tl 6p": 88, "F 2p": 5, "Sc 3d": 2, "the rest": 5}}, "ground_state": {"method": "r²SCAN", "program": "our DFT code", "energy_above_hull_meV_per_atom": 27, "magnetic_order": "none"}, "run_times": {"this_property": ["Our DFT code, r²SCAN single point with density of states (18 atoms, 5×5×5 k-mesh, 11×11×11 k-mesh for the density of states): 51 s on 16 vCPUs (Intel Xeon)."]}}